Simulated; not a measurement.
{"what": "Modifying a surface, as before an etch: added H, on bare Ru(0001)", "coverage": "9 H atoms in the cell, which is 11.9 per nm², or 3/4 for each (1×1) cell of the unreconstructed face", "series": "The coverage changes, through 1, 3, 4, 6, 9, 12 and 18 in the cell.", "method": "Plane-wave PAW DFT in our DFT code, with a smooth cutoff centred on 570 eV, a shifted 4×4 mesh, a dipole correction, and Gaussian smearing of 0.2 eV, extrapolated to zero. Slabs and gases were relaxed in r²SCAN+rVV10. RPBE and rev-vdW-DF2 are single points on the r²SCAN+rVV10 structures and lattice, and of those only rev-vdW-DF2 has dispersion. The cell keeps the untreated lattice, so a modified layer can be strained. Energies have no zero-point, thermal or spin–orbit terms, and none is a barrier. Each slab's energy had a search for lower electronic states, spin-polarised ones included. Each gas is the lowest of a few shapes, in each functional's own lowest spin, which needn't be the measured ground state.", "starting_surface": "Ru₆₀, over 75.6 Å². The slab was cut from the bulk crystal, with 5 atomic layers. The lowest 2 are held at the bulk's places.", "search": "Basin hopping with short anneals, on the learned potentials PET-MAD-XS and PET-MAD-S (1.6), which have no spin, tried 11,790 structures, with the added atoms on the surface, in its bonds and beneath it. The lowest structures with other added elements were also tried here, first on a learned potential. The structure shown was missed by this coverage's own search, and taken from another calculation of the same atoms. The surface's own atoms could move, but none was added or lost. A structure didn't count if a molecule had come off (but for a hydride that hydrogen bonds hold), if two like added atoms had bonded, if one lay among the held atoms, or if it stood over 6 Å above the starting top. DFT calculated 17 of them and relaxed 5, with PET-MAD-S choosing the optimiser's steps. DFT ranked them without spin, apart from the few that had a search for lower states. The lowest in this cell needn't be the real surface's form, nor one that it can reach.", "known_errors": "This kind's check against measurements passed for structures, and missed for energies and levels. In r²SCAN+rVV10, 25 bond lengths of adatoms on metals, Si and Ge were off by a mean 1.3% (0.03 Å), and the commonest site was right in all 30 layers, though for I on Ni(100) the lowest structure was a rebuilt one, and not the measured overlayer. It overbound H, O, Cl and I on metals by a mean 12% of the bond to the free atom (0.41 eV in 14 cases, against a mark of 8%), and by 28% in the four with a halogen. On those 14, rev-vdW-DF2 erred by 12% and RPBE by 5%. They take the lowest calculated coverage, which can be below the measured one. In r²SCAN+rVV10, eight changes of a work function, ionisation energy or electron affinity were off by a mean 38% (0.51 eV, against a mark of 25%), and 11 of 12 measured signs were right. The largest error was 87% (2.6 eV), for O on diamond, where the search found a rebuilt layer that the real surface needn't have. Against nine measured enthalpies of reactions among main-group gases, the bare electronic energies were off by a mean 2% (0.16 eV) in r²SCAN+rVV10, 8% in RPBE, 5% in rev-vdW-DF2 and 2% in HSE06. Against four of tungsten's fluorides, which also lack spin–orbit coupling, r²SCAN+rVV10 overbound by a mean 7% (0.9 eV). Removal energies haven't been checked against measurements, and aren't etch rates. They can jump by several eV between coverages, with how well the hole heals. Of about 1,600 whose remaining atoms another calculation also reached, a fifth were over 10% lower with the rest in its lowest known form. RPBE's removal energies can be far below the others'. In one test each on Si, TiN and HfO₂, relaxing the slabs in RPBE at its own volume raised them by 1, 5 and 19% (up to 0.65 eV), which closed under a fifth of that difference. A second search, twice as hard and from another seed, ended over 0.05 eV a cell above or below the first in 3 of 78 plain overlayers, and in 33 of 76 rebuilt layers. Those 33 differed by a median 3% of the mean reaction energy (0.04 eV), and four by over 10%. On the same structures and one k-point, VASP differed from our DFT code by a mean 0.7% in both 173 reaction energies (0.01 eV) and 100 removal energies (0.03 eV). We relaxed two coverages of N on this face again in r²SCAN+rVV10, on a slab with two more free layers. That raised their mean energies from N₂ by 7 and 18% (0.10 and 0.03 eV), and moved their changes of the work function by under 10%.", "lowest_structure_in_r²SCAN+rVV10": "The added atoms lie on the surface, and break none of its back bonds.", "reaction_energies_eV (negative is downhill)": [{"reaction": "1/2 H₂(g) → H(surface)", "mean_from_the_starting_surface": {"r²SCAN+rVV10": -0.68, "RPBE": -0.42, "rev-vdW-DF2": -0.57}, "methods_on_its_sign": "they agree", "mean_from_6_to_9_in_the_cell": {"r²SCAN+rVV10": -0.65, "RPBE": -0.38, "rev-vdW-DF2": -0.54}}, {"reaction": "H(g) → H(surface)", "mean_from_the_starting_surface": {"r²SCAN+rVV10": -3.02, "RPBE": -2.71, "rev-vdW-DF2": -3.0}, "methods_on_its_sign": "they agree"}], "taking_off_an_atom": {"about": "The energy to take one atom of the surface into the gas, alone or with ligands from within 5 Å. PET-MAD-S ranked up to 12 unlike atoms that have enough within that reach, mostly with only their own and the nearest others, and DFT relaxed what the easiest of those left behind. That had no further search, so each value is an upper bound on its reaction's energy in this cell. A lone atom was taken from a modified site. Bonds and moves are net changes, since a like atom can drop into the hole. Only these products were tried.", "from_this_surface": [{"leaves_as": "Ru(g)", "its_unpaired_electrons_in_r²SCAN+rVV10": 4, "energy_eV": {"r²SCAN+rVV10": 8.39, "RPBE": 7.43, "rev-vdW-DF2": 8.77}, "methods_on_the_sign": "they agree", "bonds_cut": {"Ru–Ru": 9, "Ru–H": 2}, "atoms_tried": 2, "largest_move_of_the_rest_Å": 0.25}], "from_the_starting_surface": [{"leaves_as": "Ru(g)", "its_unpaired_electrons_in_r²SCAN+rVV10": 4, "energy_eV": {"r²SCAN+rVV10": 8.33, "RPBE": 7.4, "rev-vdW-DF2": 8.71}, "methods_on_the_sign": "they agree", "bonds_cut": {"Ru–Ru": 9}, "atoms_tried": 1, "largest_move_of_the_rest_Å": 0.05}]}, "the_modified_layer": {"about": "All in r²SCAN+rVV10, as means over each group. For the surface's own atoms, two numbers are the values before and after the modification. Bonds are judged by distance. A back bond joins two of the starting surface's atoms, other than H and terminal groups, and counts as broken once it's 25% longer or another atom has gone into it. ICOHP (more negative for a stronger covalent bond, and not a bond energy) and the bond order ICOBI come from our DFT code's own, still provisional projection, and compare only between bonds of the same elements. Bader's charges are left out where their basins are in doubt. Löwdin's depend on the projection, and show only trends.", "added_atoms": [{"atoms": "9 H, bonded to 3 Ru, in an fcc hollow", "height_over_those_Å": 1.04, "Bader_charge_e": -0.27, "Löwdin_charge_e": -0.19, "H–Ru": {"length_Å": 1.88, "ICOHP_eV": -1.6, "ICOBI": 0.23}}], "lowest_and_highest_added_atom_over_the_starting_top_Å": [1.07, 1.07], "mean_distance_to_the_nearest_like_added_atom_Å": {"H": 2.66}, "the_surface's_atoms": [{"atoms": "9 Ru, bonded to 2 H of the added atoms", "rise_Å": 0.03, "Bader_charge_e": [-0.06, 0.14], "change_of_Löwdin_charge_e": 0.12, "back_bonds_an_atom": {"before": 9.0, "kept": 9.0}, "kept_back_bonds": {"to": "Ru", "length_Å": [2.656, 2.665], "ICOHP_eV": [-1.57, -1.45], "ICOBI": [0.358, 0.319]}}, {"atoms": "3 Ru, bonded to 3 H of the added atoms", "rise_Å": 0.05, "Bader_charge_e": [-0.06, 0.21], "change_of_Löwdin_charge_e": 0.15, "back_bonds_an_atom": {"before": 9.0, "kept": 9.0}, "kept_back_bonds": {"to": "Ru", "length_Å": [2.656, 2.674], "ICOHP_eV": [-1.57, -1.38], "ICOBI": [0.358, 0.295]}}], "broken_back_bonds_in_the_cell": 0}, "levels_eV": {"work_function_before_and_after": {"r²SCAN+rVV10": [5.08, 5.12], "RPBE": [4.8, 4.87], "rev-vdW-DF2": [5.23, 5.24]}, "its_change": {"r²SCAN+rVV10": 0.04, "RPBE": 0.07, "rev-vdW-DF2": 0.0}}, "other_structures": {"others_that_r²SCAN+rVV10_relaxed_to_within_0.01_to_0.2_eV_a_cell": 2, "some_with_other_sites_or_bonds (which needn't be the next lowest)": [{"r²SCAN+rVV10_energy_above_this_one_eV_a_cell": 1.02, "added_atoms": "8 H bonded to 3 Ru, in an fcc hollow; 1 H bonded to 6 Ru, with at least one of those over 0.6 Å above it. Broken bonds of the surface's own: 0."}]}, "structure": {"about": "Relaxed in r²SCAN+rVV10, in Cartesian Å, and without its 36 deepest atoms.", "cell": [[9.343, 0.0, 0.0], [-4.671, 8.091, 0.0], [0.0, 0.0, 28.0]], "added": ["H -2.33 6.76 11.52", "H 7.02 1.37 11.52", "H 2.35 4.06 11.52", "H -2.33 4.03 11.52", "H -0.02 2.70 11.52", "H 4.65 5.39 11.52", "H 2.35 6.72 11.52", "H 4.65 0.00 11.52", "H 2.35 1.33 11.52"], "others": ["Ru 3.11 0.00 10.49", "Ru 3.11 5.39 10.49", "Ru -1.56 2.70 10.49", "Ru 0.77 1.33 10.47", "Ru 0.77 6.72 10.47", "Ru 5.44 4.02 10.47", "Ru -1.53 5.40 10.47", "Ru 3.14 2.70 10.47", "Ru 7.81 0.00 10.47", "Ru 0.77 4.07 10.47", "Ru 5.44 1.37 10.47", "Ru -3.91 6.77 10.47", "Ru 1.56 2.70 8.40", "Ru 6.23 0.00 8.40", "Ru -3.11 5.39 8.40", "Ru -0.78 6.74 8.38", "Ru 1.56 0.00 8.38", "Ru 1.56 5.39 8.38", "Ru 3.89 4.04 8.38", "Ru 6.23 2.70 8.38", "Ru -0.78 1.35 8.38", "Ru -0.78 4.05 8.38", "Ru 3.89 1.35 8.38", "Ru 3.89 6.74 8.38"]}, "run_times": ["r²SCAN+rVV10 relaxation of the starting surface in our DFT code, with other functionals' single points (60 atoms): 1,466 s on 16 vCPUs (AMD EPYC).", "r²SCAN+rVV10 relaxations of a gas in our DFT code, with other functionals' single points, 3 runs (1 to 2 atoms): 29 to 407 s each on 8 vCPUs (AMD EPYC).", "relaxations with the treatment undone, on the learned potential PET-MAD-S (1.6): 22 s on 32 vCPUs (Intel Xeon).", "r²SCAN+rVV10 relaxations of the surfaces that products leave behind, in our DFT code, with other functionals' single points, 2 runs (59 to 68 atoms): 719 to 1,204 s each on 32 vCPUs (AMD EPYC).", "basin hopping on the learned potentials PET-MAD-XS and PET-MAD-S (1.6), 2 runs (69 atoms): 1,217 to 1,443 s each on 16 vCPUs (AMD EPYC, Intel Xeon).", "r²SCAN+rVV10 relaxations of a coverage's candidates in our DFT code, with other functionals' single points, 2 runs (69 atoms): 770 to 3,039 s each on 32 vCPUs (AMD EPYC).", "relaxations with a learned potential, and not DFT (69 atoms): 1 s on one shared H100."]}